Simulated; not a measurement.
{"subject": "Segregation of B as an interstitial to the (110) twin boundary of NiSi (MnP type)", "series": ["Guests as interstitials at the (110) twin boundary of NiSi (MnP type), in which the guest changes", "B as an interstitial at the grain boundaries of NiSi (MnP type), in which the boundary changes"], "method": "Plane-wave PAW r²SCAN, at a cutoff of 480 eV, with no spin–orbit coupling, zero-point energy or entropy. The periodic cell has 144 sites and one guest for every 0.68 nm² of the boundary, 8.3 Å from its images. Its size is fixed, and its second boundary, whose atoms are held, is 12.5 Å away. The learned potential PET-MAD proposed forms at the boundary from 66 starts. r²SCAN relaxed 8 of those forms, mostly the likeliest to be lowest. The perfect crystal, in a cell of 96 sites, was searched likewise. One of the forms at the boundary came instead from our search for this guest's hops. The potential also started the guest on the host's sites, with that atom pushed into a hole or onto the face, and in further holes. Forms that DFT found lower from those are included. Throughout, the perfect crystal included, the guest is an added atom. It may prefer another sort of site, which isn't compared here. A guest beside a vacancy wasn't tried, and a large one may lie lower there. Relaxations ran to 0.015 eV/Å, looser than the program's default, on 6 k-points with a Gaussian smearing of 0.25 eV. Each energy is a single point on 36 k-points, at a smearing of 0.15 eV, with a search for lower electronic states, extrapolated to no smearing. In those the program solves a few k-points and interpolates to the rest, which isn't its default, and the search's trials take a coarser mesh. The other cells' meshes are about as dense. The other methods are such single points on r²SCAN's lowest structures, scaled to their own volume of NiSi: PBEsol (360 eV, lengths × 0.9978) and RPBE (360 eV, lengths × 1.0162). Neighbours are an element's atoms up to 1.25 times as far as its nearest. A segregation energy is a form's energy less that of the guest's lowest form in the perfect crystal, so a negative one means that the boundary binds it. Whether the guest would dissolve or precipitate isn't tested.", "known_errors": "In our tests on 6 cases in conducting compounds, twice the area moved the lowest segregation energy by 0.03 eV on average (3% of the mean size, and at most 0.05 eV), and the change in the work of separation by 0.02 eV on average (2% of the mean size, and at most 0.03 eV). Harder searches on other potentials found a form over 0.05 eV lower, in the bulk or at the boundary, in 1 of 20 random cases, and on the faces in 1 of 20. The wider cells were of NiAl, RuAl and TiN, the searches were in those, ZrN and TaN, and neither had a silicide or an antisite. An added guest in a conducting compound has many forms. ", "lab_check": "Too few measurements could be compared to pass or fail our segregation energies in conducting compounds. Against the only one, a loosely measured free energy in NiAl, r²SCAN bound the guest too strongly, by 438% of the measured size.", "clean_boundary": {"method": "r²SCAN", "crystal": "MnP type", "disorientation_deg": 66.63, "energy_J_m2": 0.647, "excess_volume_A": -0.05, "work_of_separation_J_m2": 3.24, "roomiest_hole_radius_A": 1.94, "roomiest_hole_radius_in_the_bulk_A": 1.93, "repeat_in_coincidence_cells": 1, "found_by": "A search of 999 trials on interatomic potentials, ranked by the learned PET-MAD, varied the grains' slide, the boundary's number of atoms and its repeat, at the crystal's composition. r²SCAN relaxed the lowest candidates, and this is the lowest of those that ended soundly, or the simplest that ties with it."}, "doubts": ["Some of these results are doubtful; see the notes after them."], "in_the_perfect_crystal": [{"form": "interstitial", "r²SCAN": {"nearest_site_of_the_clean_cell_A": 1.93, "guest_to_neighbours_A": {"Si": [2.1, 2.1, 2.13, 2.14], "Ni": [2.1, 2.22, 2.23, 2.27, 2.27, 2.43]}, "guest_Voronoi_volume_A3": 7.9, "largest_move_of_the_host_A": 0.22, "guest_Bader_charge_e": -1.09}}, {"form": "interstitial, with an atom or more of the host on another's site", "r²SCAN": {"site_without_the_guest": {"neighbours": "6 Si at a mean 2.34 Å and 4 Ni at a mean 2.67 Å", "Voronoi_volume_A3": 11.5}, "guest_to_the_pushed_atom_A": 2.09, "guest_off_that_site_A": 0.62, "guest_to_neighbours_A": {"Si": [2.02, 2.02, 2.12, 2.15], "Ni": [2.09, 2.13]}, "guest_Voronoi_volume_A3": 9.8, "largest_move_of_the_host_but_for_the_pushed_atom_A": 0.28, "guest_Bader_charge_e": -1.66, "above_the_lowest_eV": 0.09}}], "at_the_boundary": [{"form": "near a site of Ni, whose atom it has pushed into a hole, 3.0 Å from the plane", "such_places_per_nm2": 5.88, "r²SCAN": {"site_without_the_guest": {"neighbours": "6 Si at a mean 2.34 Å and 5 Ni at a mean 2.81 Å", "Voronoi_volume_A3": 11.6}, "guest_to_the_pushed_atom_A": 2.07, "guest_off_that_site_A": 0.63, "guest_to_neighbours_A": {"Si": [2.02, 2.02, 2.14, 2.15], "Ni": [2.07, 2.11]}, "guest_Voronoi_volume_A3": 9.9, "largest_move_of_the_host_but_for_the_pushed_atom_A": 0.37, "guest_Bader_charge_e": -1.62, "segregation_energy_eV": -0.56}}, {"form": "interstitial, 0.2 Å from the plane", "such_places_per_nm2": 5.88, "r²SCAN": {"nearest_site_of_the_clean_cell_A": 1.62, "guest_to_neighbours_A": {"Si": [1.95, 2.01, 2.08], "Ni": [1.98, 2.08, 2.11, 2.41]}, "guest_Voronoi_volume_A3": 8.6, "largest_move_of_the_host_A": 0.38, "guest_Bader_charge_e": -1.45, "segregation_energy_eV": -0.45}}, {"form": "interstitial, 2.4 Å from the plane", "such_places_per_nm2": 5.88, "r²SCAN": {"nearest_site_of_the_clean_cell_A": 1.37, "guest_to_neighbours_A": {"Si": [1.98, 2.01, 2.11], "Ni": [1.98, 2.0, 2.1]}, "guest_Voronoi_volume_A3": 9.4, "largest_move_of_the_host_A": 0.8, "guest_Bader_charge_e": -1.42, "segregation_energy_eV": -0.41}}, {"form": "interstitial, 0.9 Å from the plane", "such_places_per_nm2": 5.88, "r²SCAN": {"nearest_site_of_the_clean_cell_A": 1.8, "guest_to_neighbours_A": {"Si": [2.04, 2.08, 2.09, 2.15], "Ni": [2.13, 2.2, 2.22, 2.23, 2.43]}, "guest_Voronoi_volume_A3": 8.2, "largest_move_of_the_host_A": 0.26, "guest_Bader_charge_e": -1.32, "segregation_energy_eV": -0.29}}, {"form": "interstitial, 1.0 Å from the plane", "such_places_per_nm2": 5.88, "r²SCAN": {"nearest_site_of_the_clean_cell_A": 1.56, "guest_to_neighbours_A": {"Si": [1.94, 1.95, 2.06], "Ni": [1.96, 2.01, 2.06, 2.2]}, "guest_Voronoi_volume_A3": 7.5, "largest_move_of_the_host_A": 0.4, "guest_Bader_charge_e": -1.71, "segregation_energy_eV": -0.21}}, {"form": "interstitial, 2.0 Å from the plane", "such_places_per_nm2": 5.88, "r²SCAN": {"nearest_site_of_the_clean_cell_A": 1.72, "guest_to_neighbours_A": {"Si": [2.02, 2.14, 2.15, 2.16], "Ni": [2.08, 2.17, 2.19, 2.21, 2.29]}, "guest_Voronoi_volume_A3": 7.9, "largest_move_of_the_host_A": 0.3, "guest_Bader_charge_e": -1.19, "segregation_energy_eV": -0.18}}], "lowest_form": {"segregation_energy_eV": {"r²SCAN": -0.56, "PBEsol": -0.37}, "agreement": "The methods agree on the sign. In r²SCAN and PBEsol the boundary binds the guest. They span 0.19 eV, or 34% of the largest."}, "cohesion": {"method": "The cell is parted at a cut whose work is within 3% of the least that was found for the clean boundary, by 13 Å of vacuum, with a dipole correction, and relaxed. The change in the work of separation is the guest's energy on the faces less that in its lowest form at the boundary (Rice and Wang's measure), so a positive one strengthens it and a negative one embrittles it. This is ideal brittle parting, with no plasticity, and it matters only as far as the guest gathers there. r²SCAN relaxed 5 of the potential's forms on the faces.", "lab_check": "Too few measurements could be compared to pass or fail our changes to cohesion in conducting compounds. r²SCAN had the right sign for 0 of 2 guests that mechanical tests find to strengthen NiAl's boundaries, or for 2 of 2 with the guest left where the cut finds it. No other compound was checked.", "doubts": ["Some of these results are doubtful; see the notes after them."], "with_the_guest_in_its_lowest_form_on_or_just_under_either_face": {"form": "added, 1.4 Å beneath the outermost plane of a face that ends in Ni and Si, on a site of Si, whose atom it has pushed out", "r²SCAN": {"site_without_the_guest": {"neighbours": "5 Ni at a mean 2.28 Å and 2 Si at a mean 2.59 Å"}, "guest_to_the_pushed_atom_A": 2.16, "guest_to_neighbours_A": {"Ni": [2.0, 2.04, 2.08, 2.13, 2.15], "Si": [2.16, 2.46]}, "guest_Voronoi_volume_A3": 10.0, "largest_move_of_the_host_but_for_the_pushed_atom_A": 0.59, "guest_Bader_charge_e": -0.35, "change_in_work_function_eV": -0.08, "segregation_energy_eV": -2.11}, "change_in_work_of_separation_eV_per_guest": {"r²SCAN": -1.54, "PBEsol": -1.71}, "at_this_coverage": {"r²SCAN": {"J_m2": -0.36, "percent_of_the_clean_work": -11.2}}, "agreement": "The methods agree on the sign. In r²SCAN and PBEsol it lowers the work of separation of the boundary. They span 0.17 eV, or 10% of the largest."}, "with_the_guest_left_where_that_cut_finds_it": "That cut misses the guest, which stays 1.3 Å under a face.", "notes_on_the_results": {"doubts": ["A form that counts on the faces moves three or more of the host's atoms by over 0.6 Å in this narrow cell, so its energy may depend on the coverage. ", "So its faces are metastable, and the value of a guest that disturbs them is unsure by up to about 0.3 eV."]}}, "structure": {"about": "The lowest form at the boundary, relaxed in r²SCAN, in Å, from the guest outwards. The boundary is normal to z.", "cell": [[5.569, 6.108, 0.0], [-5.569, 6.108, 0.0], [0.0, 0.0, 25.082]], "atoms": "B 0.00 0.00 0.00; Si -0.89 -1.40 1.16; Si -0.87 0.55 -1.74; Ni 1.56 1.07 0.84; Ni -0.21 -1.74 -1.18; Si 1.91 -0.84 -0.50; Si -1.76 1.01 0.73; Si 0.98 2.73 -0.44; Ni -0.34 2.53 1.69; Si 1.03 0.66 2.92; Ni 2.63 1.30 -1.32; Ni 2.71 -0.84 1.88; Ni 0.42 2.24 -2.61; Ni 0.36 -1.53 3.09; Ni -3.04 1.23 -1.21; Ni -3.05 -0.75 1.68; Si 1.00 -3.47 -0.29; Si 1.01 -1.60 -3.10; Ni -2.36 -0.89 -2.63; Ni -2.39 -2.79 0.17; Si -3.59 -1.01 -0.65; Ni -0.29 -3.62 1.65; Ni -0.25 0.10 -4.00; Si 1.86 -2.94 2.03; Si -1.78 2.95 -2.11; Si 3.85 1.00 0.73; Si 1.96 0.82 -3.48; Ni -2.39 1.55 2.97; Si -1.01 0.06 3.99; Si -1.72 -3.11 -2.13; Ni -2.39 3.40 0.10; Ni 3.17 -0.91 -2.54; Si 1.82 3.15 2.05; Ni -0.28 4.41 -1.22; Si -1.79 -2.37 3.49; Ni 3.19 1.56 2.98; Ni 0.47 -3.85 -2.57; Ni -0.23 2.25 4.32; Si -0.77 4.73 1.06; Ni 2.48 -0.63 4.40; Si 4.76 0.54 -1.71; Si -3.63 0.83 -3.49; Ni -5.12 0.39 0.24; Si -0.87 2.36 -4.48; Si -4.54 0.77 2.59; Si -1.72 3.77 3.42; Si -1.75 -1.33 -4.91; Ni -3.11 -0.63 4.37; Ni 0.42 4.64 3.03; Si 1.02 4.50 -3.11; Si 1.96 1.67 4.97; Ni 2.52 -3.00 -4.02; Ni 2.54 3.09 -4.03; Ni 0.43 -2.05 -5.36; Ni -0.22 -3.85 4.30; Si 0.99 -2.11 5.29; Ni 0.41 0.21 5.85; Si -0.84 -3.76 -4.47; Ni -2.36 0.92 -5.40; Si 1.03 0.17 -5.92; Si 4.62 0.08 3.97; Si -3.62 1.63 4.93; Si 3.81 -1.32 -4.88; Ni 3.22 0.93 -5.39; Si -1.80 -0.51 6.31; Ni 5.32 0.10 -3.98; Si 0.97 4.03 5.27; Ni 0.43 4.05 -5.36; Ni -2.35 -2.74 5.80; Ni -0.25 1.89 -6.69; Si -0.83 1.95 6.66; Ni -2.34 3.35 5.75; Si 1.96 2.63 -6.28; Si 3.79 -0.51 6.29; Ni 2.52 -1.26 -6.81; Si 1.96 -3.47 -6.28; Si -4.55 0.16 -5.92; Ni -0.26 -1.92 7.23; Ni -3.05 -1.26 -6.82; Si -0.81 -1.94 -7.31; Ni 2.53 1.21 7.18; Ni -5.15 0.23 5.87; Si -1.75 0.44 -7.61; Si -0.83 -4.15 6.66; Ni -3.04 1.22 7.18; Ni -0.25 -4.22 -6.69; Si 1.01 -0.20 8.10; Ni 0.41 -0.20 -8.24; Si 1.94 -2.63 7.68; Ni -0.26 4.19 7.22; Si -0.82 4.17 -7.31; Si 3.82 0.44 -7.61; Si 1.92 3.48 7.70; Ni 0.42 2.06 8.61; Si 1.11 1.98 -8.57; Ni -2.36 -0.92 8.56; Ni -2.31 2.70 -8.21; Ni 3.21 -0.92 8.55; Ni -2.31 -3.41 -8.21; Si -4.56 -0.19 8.10; Si -1.78 1.35 9.09; Si 1.91 -1.72 -9.13; Ni 0.43 -4.04 8.61; Si 1.11 -4.13 -8.57; Ni -5.16 -0.20 -8.24; Si -0.84 -2.32 9.48; Ni 2.56 0.50 -9.53; Ni -0.23 -2.55 -9.55; Si 3.79 1.36 9.09; Si -3.66 -1.72 -9.13; Ni -3.01 0.50 -9.53; Ni -0.25 -0.04 10.02; Si -0.88 1.34 -9.95; Ni -0.23 3.56 -9.55; Si -0.84 3.79 9.48; Si 1.95 -0.77 10.46; Si -1.68 -1.07 -10.51; Ni 2.54 -3.03 9.97; Ni 2.53 3.08 9.98; Ni 0.47 -0.35 -10.88; Si -0.88 -4.77 -9.95; Si 1.02 1.67 10.90; Si -3.63 -0.76 10.46; Si 3.89 -1.07 -10.51; Ni 5.31 -0.04 10.02; Ni -2.37 2.86 -10.85; Ni -2.37 -3.25 -10.85; Ni 0.43 -2.18 11.38; Ni -2.36 0.95 11.35; Si 1.04 -2.61 -11.47; Si 1.02 -4.44 10.90; Ni 3.21 0.95 11.35; Si 1.98 1.10 -11.78; Ni -5.10 -0.35 -10.88; Si 1.04 3.50 -11.47; Ni 0.43 3.93 11.39; Si -0.81 -0.45 12.27; Si -3.59 1.10 -11.78; Ni -0.26 1.78 -12.27; Si -1.77 -2.93 11.92; Si -1.77 3.18 11.91; Ni 2.54 -1.19 -12.40; Ni -3.02 -1.19 -12.40; Ni -0.26 -4.33 -12.27; Si 4.75 -0.45 12.27"}, "notes_on_the_results": {"doubts": ["In RPBE, at the boundary, there's no value. Another form or spin state lies over 0.05 eV below r²SCAN's lowest there, in that method."]}, "run_times": ["relaxations with the learned potential PET-MAD, which propose the guest's sites, 4 runs (96 to 144 atoms): 176 to 292 s each on 16 vCPUs (AMD EPYC, Intel Xeon).", "r²SCAN relaxation, 32 runs (96 to 145 atoms): 98 to 2,036 s each on 8 vCPUs (AMD EPYC, Intel Xeon).", "r²SCAN single point, with a search for lower electronic states, in the DFT code, 3 runs (96 to 97 atoms): 336 to 498 s each on 8 vCPUs (AMD EPYC).", "PBEsol stresses of the perfect crystal, for its lattice, in the DFT code (8 atoms): 54 s on 16 vCPUs (AMD EPYC).", "PBEsol single point, with a search for lower electronic states, in the DFT code, 2 runs (96 to 97 atoms): 165 to 180 s each on 8 vCPUs (AMD EPYC).", "RPBE stresses of the perfect crystal, for its lattice, in the DFT code (8 atoms): 49 s on 16 vCPUs (AMD EPYC).", "RPBE single point, with a search for lower electronic states, in the DFT code, 2 runs (96 to 97 atoms): 156 to 261 s each on 8 vCPUs (AMD EPYC).", "r²SCAN single point, with a search for lower electronic states, in the DFT code, 6 runs (144 to 145 atoms): 33 to 44 s each on one H200.", "r²SCAN single point, with a search for lower electronic states, in the DFT code, 4 runs (145 atoms): 41 to 67 s each on one H100.", "PBEsol single point, with a search for lower electronic states, in the DFT code, 4 runs (144 to 145 atoms): 21 to 29 s each on one H100.", "RPBE single point, with a search for lower electronic states, in the DFT code, 4 runs (144 to 145 atoms): 23 to 33 s each on one H100.", "r²SCAN single point, with a search for lower electronic states, in the DFT code (144 atoms): 649 s on 16 vCPUs (AMD EPYC).", "PBEsol single point, with a search for lower electronic states, in the DFT code (144 atoms): 25 s on one H200.", "RPBE single point, with a search for lower electronic states, in the DFT code (144 atoms): 23 s on one H200."]}